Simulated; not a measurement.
{"formula": "BiZn2VO6", "space_group": "P-1", "property": "point defect", "of": {"defect": "Pb on Bi's site"}, "method": {"name": "r²SCAN supercell at one k-point, searched from several starting structures in PBEsol, relaxed in VASP, given its energies by single points in our DFT code, corrected for its size, and set against HSE06's band edges", "program": "VASP 6.6.1 for the supercells' structures, with our DFT code for their energies, our DFT code for the band edges and the permittivity, and pydefect 0.10.1 for the correction", "known_error": "Twenty-four acceptors' levels were 0.26 eV from measured ones on average, and mostly too deep, and localised holes were up to 0.8 eV too deep; formation energies were 0.5 eV off for Schottky and Frenkel pairs, nearly all in halides, and a like calculation of neutral oxygen vacancies was 0.8 eV off. All those tests but the oxygen vacancies' had VASP's energies for the supercells, and not our DFT code's. The cells weren't relaxed again in our DFT code, which would usually change the energies only slightly."}, "notes": ["Charges from +1 to −1 were calculated, in a supercell of 80 atoms whose images lie 10.5 Å apart. There, at one mean-value k-point, away from Γ, VASP relaxed nine defect structures with PBEsol, and then, with r²SCAN, the best at each charge that the defect held. A relaxation stops, often at its first step in the second functional, once it is predicted to gain under 4 meV more in the first or 8 meV in the second, and that gain is counted. One that runs out of steps may have up to 50 meV left. The size correction (after Kumagai and Oba) uses a static permittivity of 12.7 to 18.4 by axis.", "Spin–orbit coupling is left out, and could move a level in the 6p shell of Pb by half an eV or more, though hardly one in its 6s shell."], "caution": "Some of these results are doubtful; see the notes after them.", "values": {"host_band_gap_eV": 4.05, "stable_charges": [1, 0, -1], "transition_levels": [{"charges": "+1/0", "above_valence_band_eV": null, "below_conduction_band_eV": null}, {"charges": "0/-1", "above_valence_band_eV": 1.38, "below_conduction_band_eV": 2.67, "kind": "hole localised at the defect"}], "formation_energy_with_fermi_level_at_valence_band_top_eV": {"+1": 0.32, "0": 1.42, "-1": 2.8}, "formation_energy_with_fermi_level_in_mid_gap_eV": 0.77, "growth_for_these_energies": {"favours_the_defect": "most", "chemical_potentials_from_elements_at_0_K_eV": {"Pb": -1.94, "Bi": -1.97}, "in_equilibrium_with": ["O₂ gas at 1000 K and 1 bar", "solid ZnO from the Materials Project", "solid BiVO₄ from the Materials Project", "solid Zn₃V₂O₈ from the Materials Project", "solid Pb₃BiV₃O₁₂ from the Materials Project"]}, "unpaired_electrons": {"+1": 0, "0": 1, "-1": 0}}, "structure": {"cell": {"a": 5.725, "b": 6.863, "c": 6.897, "alpha": 80.32, "beta": 79.11, "gamma": 80.56}, "sites": [["Bi", "2i", 0.2157, 0.2963, 0.2147], ["Zn", "2i", 0.2762, 0.9082, 0.5885], ["Zn", "2i", 0.2792, 0.3876, 0.6719], ["V", "2i", 0.2284, 0.8052, 0.1148], ["O", "2i", 0.009, 0.3131, 0.8941], ["O", "2i", 0.135, 0.6605, 0.6209], ["O", "2i", 0.1393, 0.9848, 0.279], ["O", "2i", 0.3373, 0.9058, 0.8823], ["O", "2i", 0.3581, 0.1904, 0.494], ["O", "2i", 0.4448, 0.6222, 0.1944]], "relaxed_in": "r²SCAN", "starting_structure": "a calculated one from the Materials Project"}, "ground_state": {"method": "r²SCAN", "program": "our DFT code", "energy_above_hull_meV_per_atom": 3, "magnetic_order": "none"}, "notes_on_the_results": {"notes": ["Aligned by the mean electrostatic potential, HSE06's valence-band top lies 0.59 eV below r²SCAN's, and its conduction-band bottom 0.47 eV above r²SCAN's, whose gap is 2.99 eV with the supercell's settings. These values leave out spin–orbit coupling, which narrows the ground state's gap by 0.03 eV. Unless it is said below, a deep level stays put while those edges move, so its depth changes by that edge's shift.", "The formation energies and levels are from single points in our DFT code with r²SCAN, at the same k-point, on the structures that VASP relaxed: the perfect cell's and the defect's at charges of +1, 0 and −1, and also as the trapped hole distorts it. The elements' energies are our DFT code's too, as the chemical potentials are. The structures, the spins, the orbitals that decide which states count and the relaxation that follows a capture are VASP's. So are r²SCAN's own gap and band edges above, and the energy by which the perfect crystal traps a carrier, which therefore compares only roughly with the energies here.", "The level (+1/0) isn't settled, since if the localised hole comes out too deep, it comes out too near the valence band. The crossing (+1/−1) doesn't depend on that, and lies 1.24 eV above the valence-band top. At the level (0/−1) the hole is localised on and around one O (one with 1 Pb and 2 Zn neighbours). Its energy is taken from the orbital that it empties, in the distorted cell with that orbital filled, since r²SCAN would spread it out, and moves with the valence-band top from r²SCAN to HSE06. In our tests holes that spread this far over their neighbours came out 0.2 to 0.3 eV too deep in a cell of the usual size.", "At a charge of −1, it has 4 O at 2.25 to 2.72 Å, where Bi had 4 O at 2.11 to 2.68 Å. At a charge of +1, it has 6 O at 2.10 to 2.46 Å, where Bi had 3 O at 2.11 to 2.21 Å. At a charge of 0 the defect has the localised hole. 29% of its orbital is on one O, with 28% on one Pb and 9% on another O nearby. The first O's 2 bonds to Zn, of 1.88 to 1.92 Å, lengthen by between 0.04 and 0.07 Å, and its bond to Pb, of 2.25 Å, shortens by 0.05 Å. Farther out, one O at 4.88 Å moves most, by 0.21 Å inwards.", "These energies put the crystal 3 meV per atom above its competing phases of other formulas, which is within the functional's error, so it is taken as level with them, which narrows the chemical potentials' range or fixes them.", "The following capture's numbers are only for information, and aren't settled, since the carrier is loosely trapped, and in GaN such a one's emission came out 0.8 eV too low. At a charge of 0 the defect can capture an electron from the conduction-band bottom, which frees 2.67 eV. The atoms then move, by 2.6 amu^½ Å in mass-weighted distance, and give 0.64 eV to phonons, so the emission peaks at 2.03 eV. Of that relaxation, 0.27 eV is the correction for the cell's size, mostly for the ions' polarisation beyond it. The motion and its forces are only those within the cell. By the forces that set off that motion, the phonons' mean energy is 54 meV, and so the Huang–Rhys factor is 12. That makes the band 0.44 eV wide at half its height in the cold, and 0.50 eV at 300 K. The two states' parabolas cross 1.6 eV up, which is the classical barrier to capture without light. Any error in HSE06's gap passes into these energies.", "By this method a hole also traps itself in the perfect crystal, by 0.45 eV, so no more than the rest of its depth binds it to the defect.", "These numbers aren't settled, and are only for information. Counted from the valence-band top, the runs put the level (+1/0) at 1.10 eV.", "O₂ is taken as no richer than at 1000 K and 1 bar, and all else is at 0 K. With the Fermi level less than 1.25 eV below the conduction-band bottom its energy is below zero, so it would form until it had pushed the Fermi level back.", "The charge 0 is stable by only 0.14 eV, which is within this method's error, so it may not be stable at all. Only the nearest neighbours are listed, so longer bonds may be left out. In such a compound of Bi and V, HSE06's gap may be too wide as well as too narrow, and the levels' depths err with it. The edges' error also passes into the formation energies of charged states, and of those with a shallow or localised carrier.", "The remaining notes are on the crystal's structure and ground state.", "Without spin–orbit coupling, a wide gap in r²SCAN of an oxide of Bi is typically within about 10% of the measured edge of absorption."]}, "run_times": {"this_property": ["Our DFT code, r²SCAN single point (20 atoms, 36 k-points): 10 s on 4 vCPUs (Intel Xeon Platinum 8488C).", "Our DFT code, HSE06 single point with band energies (20 atoms, 30 k-points, bands at 5 k-points): 3.4 min on 16 vCPUs (Intel Xeon).", "Our DFT code, r²SCAN single point with band energies (20 atoms, 80 k-points, bands at 4 k-points): 7 s on 16 vCPUs (Intel Xeon).", "Our DFT code, r²SCAN DFPT Γ-point phonons, permittivity and Born charges with their ground state (20 atoms, 36 k-points, further k-points of its own for the field's response): 37 s on 16 vCPUs (AMD EPYC).", "pydefect, finite-size charge corrections, 17 runs: 2 to 4 s each on 4 vCPUs, summing to 38 s.", "Our DFT code, r²SCAN single point, 5 runs (80 atoms, 1 k-point): from 22 s to 2.5 min (spin-polarised) on 4 vCPUs (Intel Xeon), summing to 6.5 min.", "Our DFT code, r²SCAN single point with band energies (20 atoms, 80 k-points, bands at 14 k-points): 21 s on 4 vCPUs (AMD EPYC).", "Its runs, timed or not, include those on the perfect crystal, and any on an element, but not those behind its hull of competing phases."]}}